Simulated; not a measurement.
{"formula": "Cu3NbSe2S2", "space_group": "Cmm2", "property": "point defect", "of": {"defect": "Nb vacancy"}, "method": {"name": "r²SCAN supercell at one k-point, searched from several starting structures in PBEsol, corrected for its size, and set against HSE06's band edges", "program": "VASP 6.6.1, with our DFT code for the band edges and the permittivity, and pydefect 0.10.1 for the correction"}, "notes": ["Charges from +1 to −5 were calculated, in a supercell of 48 atoms whose images lie 9.8 Å apart. There, at one mean-value k-point, away from Γ, VASP relaxed 49 defect structures with PBEsol, and then, with r²SCAN, the best at each charge that the defect held. A relaxation stops, often at its first step in the second functional, once it is predicted to gain under 4 meV more in the first or 8 meV in the second, and that gain is counted. One that runs out of steps may have up to 50 meV left. The size correction (after Kumagai and Oba) uses a static permittivity of 6.8 to 6.9 by axis.", "The remaining notes are on the crystal's structure and ground state.", "r²SCAN puts Cu's and Ag's filled d levels too high, so such a compound's gap is typically 0.6 to 1.1 eV too narrow, and can close."], "caution": "Some of these results are doubtful; see the notes after them.", "structure": {"cell": {"a": 7.763, "b": 8.004, "c": 5.568}, "sites": [["Cu", "2a", 0, 0, 0], ["Cu", "4c", 0.25, 0.25, 0.4815], ["Nb", "2a", 0, 0, 0.4952], ["Se", "4d", 0.2585, 0, 0.7445], ["S", "4e", 0, 0.2344, 0.2519]], "relaxed_in": "r²SCAN", "starting_structure": "a calculated one from the Materials Project"}, "values": {"host_band_gap_eV": 2.32, "stable_charges": null, "transition_levels": [{"charges": "+1/0", "above_valence_band_eV": null, "below_conduction_band_eV": null}, {"charges": "0/-1", "above_valence_band_eV": null, "below_conduction_band_eV": null}, {"charges": "-1/-2", "above_valence_band_eV": null, "below_conduction_band_eV": null}], "formation_energy_with_fermi_level_at_valence_band_top_eV": {"+1": null, "0": null, "-1": null, "-2": 4.78, "-3": 7.39, "-4": 10.39}, "formation_energy_with_fermi_level_in_mid_gap_eV": null, "growth_for_these_energies": {"favours_the_defect": "most", "chemical_potentials_from_elements_at_0_K_eV": {"Nb": -3.68}, "in_equilibrium_with": ["elemental Se", "solid Cu₃NbSeS₃ from OQMD", "solid Cu₃Se₂S from OQMD"]}, "opposite_growth": {"chemical_potentials_from_elements_at_0_K_eV": {"Nb": -2.29}, "in_equilibrium_with": ["elemental Cu", "solid Cu₃NbSe₃S from OQMD", "solid Cu₂Nb₃S₆ from our own calculations"], "adds_to_formation_energy_eV": 1.39}, "unpaired_electrons": {"+1": 0, "0": 1, "-1": 2, "-2": 3}}, "ground_state": {"method": "r²SCAN", "program": "our DFT code", "energy_above_hull_meV_per_atom": 0, "magnetic_order": "none"}, "notes_on_the_results": {"notes": ["Aligned by the mean electrostatic potential, HSE06's valence-band top lies 0.52 eV below r²SCAN's, and its conduction-band bottom 0.17 eV above r²SCAN's, whose gap is 1.63 eV with the supercell's settings. Unless it is said below, a deep level stays put while those edges move, so its depth changes by that edge's shift.", "At a charge of −2, with three unpaired electrons and 63% of the atoms' spin on one Cu, two Se and two S, one Cu atom nearby moves 2.5 Å, into the empty site, and then has 2 S at 2.22 Å and 2 Se at 2.51 Å. At a charge of −1, with two unpaired electrons and 59% of the atoms' spin on two Se, one Cu and one S, its 2 nearest S (at first 2.31 Å away) move about 0.05 Å inwards, its 2 nearest Se (at first 2.44 Å away) move about 0.15 Å inwards, and its 6 nearest Cu (at first 2.76 to 2.81 Å away) move about 0.15 Å inwards. At a charge of 0, with one unpaired electron and 68% of the atoms' spin on two Se and one Cu, its 2 nearest S (at first 2.31 Å away) move about 0.1 Å inwards, its 2 nearest Se (at first 2.44 Å away) move about 0.15 Å inwards, and its 6 nearest Cu (at first 2.76 to 2.81 Å away) move about 0.15 Å inwards. At a charge of +1, its 2 nearest S (at first 2.31 Å away) move about 0.1 Å inwards, its 2 nearest Se (at first 2.44 Å away) move about 0.2 Å inwards, and its 6 nearest Cu (at first 2.76 to 2.81 Å away) move about 0.15 Å inwards.", "The following capture's numbers are only for information, and aren't settled, since the energy of one of its two charges isn't. At a charge of 0 the defect can capture an electron from the conduction-band bottom, which frees 1.26 eV. The atoms then move, by 0.7 amu^½ Å in mass-weighted distance, and give 0.03 eV to phonons, so the emission peaks at 1.24 eV. They relax too little within the cell for the phonons' energy to be told from noise, but by a classical estimate the band is 0.09 eV wide at half its height at 300 K. As it came, that energy is 26 meV, for a Huang–Rhys factor of 1.0, which is only for information. The two states' parabolas cross 14.3 eV up, which is the classical barrier to capture without light. Any error in HSE06's gap passes into these energies. With so little relaxation the barrier can't be told from noise either. In our tests in GaN, this method's emission peaks were 0.15 to 0.9 eV too low.", "At a charge of −3 or above, the vacancy's holes can bond the anions around it in many ways. So further starting structures brought those anions together, or moved one towards the empty site. The most promising new structures, if any, were also relaxed in r²SCAN, and count where it finds them clearly lower. A still lower one isn't ruled out. Not every starting structure settled in the search for a distortion that traps a hole at a charge of −3, so a lower state at a charge of −2 may have been missed.", "This method gives each carrier all of its band edge's move from r²SCAN to HSE06, or none of it, though a carrier may really take a part. Carriers that several atoms near the defect share are given none, which may leave the calculated state too low at a charge of +1, 0 and −1. So the energy at a charge of +1, 0 or −1 turns on that, and isn't settled. That leaves the list of stable charges, the formation energy in mid-gap and the levels (+1/0), (0/−1) and (−1/−2) unsettled.", "With the Fermi level at the conduction-band bottom, Cu on Nb's site and a distant vacancy of Cu together seem to cost less, so there this vacancy may turn into such a pair.", "These numbers aren't settled, and are only for information. The charges that came out stable are +1, 0, −1 and −2. With the Fermi level at the valence-band top, the formation energy came out at 1.63 eV at a charge of +1, 2.06 eV at 0 and 3.11 eV at −1. Counted from the valence-band top, the runs put the level (+1/0) at 0.43 eV, the level (0/−1) at 1.05 eV and the level (−1/−2) at 1.67 eV. In mid-gap the formation energy came out at 1.95 eV.", "With the Fermi level at the valence-band top, the formation energy is 13.69 eV at a charge of −5. By these runs that charge is never stable, and in a larger cell the defect may not keep it.", "The size correction reaches 4.7 eV, so the energy at a charge of −3 and −4 is less sure. Each charge's spin was chosen at a k-point that splits degenerate levels, and in PBEsol unless another came close there, so a higher one may be the true one. At a charge of −2 it has in effect become Cu on Nb's site beside a vacancy of Cu. No barrier to that change was calculated, so a plain vacancy may persist, with other levels. Only the nearest neighbours are listed, so longer bonds may be left out."], "on_the_method": {"known_error": "This sort of defect wasn't checked systematically, but donors' levels deeper than 0.1 eV were 0.4 eV from measured ones on average, and anion vacancies' 0.6 eV; formation energies were 0.5 eV off for Schottky and Frenkel pairs, nearly all in halides, and a like calculation of neutral oxygen vacancies was 0.8 eV off."}}, "run_times": {"this_property": ["Our DFT code, r²SCAN single point (8 atoms, 48 k-points): 9 s on 4 vCPUs (AMD EPYC).", "Our DFT code, HSE06 single point with band energies (8 atoms, 54 k-points, bands at 7 k-points): 76 s on 16 vCPUs (AMD EPYC).", "Our DFT code, r²SCAN single point with band energies (8 atoms, 108 k-points, bands at 4 k-points): 10 s on 4 vCPUs (AMD EPYC).", "Our DFT code, r²SCAN DFPT Γ-point phonons, permittivity and Born charges with their ground state (8 atoms, 96 k-points, further k-points of its own for the field's response): 42 s on 16 vCPUs (AMD EPYC).", "pydefect, finite-size charge corrections, 62 runs: 1 to 3 s each on 4 vCPUs, summing to 2.2 min.", "Its runs, timed or not, include those on the perfect crystal, and any on an element, but not those behind its hull of competing phases."]}}